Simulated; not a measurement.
{"formula": "NbS", "space_group": "I4_1md", "property": "orbital make-up of the electronic states", "method": {"name": "r²SCAN, with Löwdin's projections of the states", "program": "our DFT code", "known_error": "In our tests on 61 crystals, our DFT code and VASP agreed within 0.05 eV on a centre and 1 point on a share nine times in ten, but another choice of orbitals often changes a share by 10 to 60% of itself, and typically moves a centre by 0.1 eV, or by 0.3 for an early metal's d and 0.7 for a metal's p."}, "notes": ["Our DFT code projects the states on free atoms' orbitals, made orthogonal by Löwdin's method, and our own script averages over energy, so counts and shares are approximate.", "A shell's centre is the mean energy of the middle 80% of its filled states, over all its element's atoms, and its marks are the means around their 10% and 90% points. Its count includes its share of the bonds, so a formally empty shell has one too.", "Energies are from the Fermi level, and states are counted down to −17 eV. A shell may have gaps between its marks, so its centre is a mean and needn't be a level. Weight in a distant band can pull a mark far out, and the centre too.", "Densities of states are of both spins, and are converged to about 5%, except beside narrow peaks and in dips. Those at the Fermi level are averaged over about 0.1 eV, so beside a steep edge they take in its tail.", "The rest of the states lies in shells that aren't named, such as most elements' outer s, or in no orbital, as between the atoms. Most metals' empty p shells aren't projected on, so their neighbours' counts and shares take in part of that weight."], "values": {"filled_shells": {"Nb 4d": {"electrons_per_atom": 4.4, "centre_eV": -3.66, "lower_mark_eV": null, "upper_mark_eV": -0.6}, "S 3p": {"electrons_per_atom": 4.3, "centre_eV": -6.36, "lower_mark_eV": -8.2, "upper_mark_eV": -4.5}}, "states_at_the_fermi_level_per_eV_per_atom": 0.52, "mean_states_per_eV_per_atom_in_ranges_from_the_fermi_level": {"−1.5 to 0 eV": 0.34, "−0.3 to 0 eV": 0.48, "0 to 0.3 eV": 0.64, "0 to 1.5 eV": 0.77}, "shares_at_the_fermi_level_percent": {"Nb 4d": 82, "S 3p": 11, "the rest": 7}, "states_at_the_fermi_level_per_eV_per_atom_of_its_element": {"Nb 4d": 0.86, "S 3p": 0.11}}, "structure": {"cell": {"a": 3.323, "c": 11.313}, "sites": [["Nb", "4a", 0, 0, 0], ["S", "4a", 0, 0, 0.4209]], "relaxed_in": "r²SCAN", "starting_structure": "a calculated one from the Alexandria database"}, "ground_state": {"method": "r²SCAN", "program": "our DFT code", "energy_above_hull_meV_per_atom": 71, "magnetic_order": "none"}, "notes_on_the_results": {"notes": ["Part of Nb 4d lies far down, among the s bands, which pull its lower mark down to −9.7 eV, so that isn't given as a value.", "Within 1.5 eV of the Fermi level the density of states, per eV and atom and averaged over about 0.1 eV, is highest (1.08) at the upper end of that range. Within 1.5 eV of the Fermi level it is lowest (0.020) at −1.35 eV."]}, "run_times": {"this_property": ["Our DFT code, r²SCAN single point with density of states (4 atoms, 11×11×11 k-mesh, 21×21×21 k-mesh for the density of states): 34 s on 4 vCPUs (AMD EPYC)."]}}